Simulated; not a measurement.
{"formula": "HfGa", "space_group": "Pbcm", "property": "electric field gradients and quadrupole couplings", "method": {"name": "r²SCAN", "program": "dft", "known_error": "In our tests on 74 crystals, 83 quadrupole couplings of various elements lay typically 10% from the measured ones, and within 25% four times in five, though small ones can be far off."}, "notes": ["The gradients are for atoms at rest. Vzz is the tensor's principal value of largest size. A coupling is the size of eQVzz/h, for the isotope's tabulated quadrupole moment Q (Stone, IAEA, INDC(NDS)-0833, 2021). A site's number counts its element's sites in the structure's order.", "Spin–orbit coupling is left out, which can move the gradients at and beside Hf. In our tests it moved some heavy elements' by next to nothing, and Bi's in Bi₂Se₃ by over half.", "The remaining notes are on the crystal's structure and ground state.", "A real form can lie above another if it is made at high pressure or temperature. DFT can also misrank two forms, as r²SCAN puts rutile above anatase, and hcp Co above bcc."], "caution": "Some of these results are doubtful; see the notes after them.", "structure": {"cell": {"a": 9.15, "b": 8.503, "c": 5.639}, "sites": [["Hf", "4c", 0.111, 0.25, 0], ["Hf", "4d", 0.1942, 0.6346, 0.25], ["Hf", "4d", 0.3833, 0.0259, 0.25], ["Ga", "4c", 0.5642, 0.25, 0], ["Ga", "4d", 0.0868, 0.9508, 0.25], ["Ga", "4d", 0.3495, 0.3655, 0.25]], "relaxed_in": "r²SCAN", "starting_structure": "a measured one from the Crystallography Open Database"}, "values": {"sites": {"Hf1": {"Vzz_1e21_V_per_m2": 12.7, "asymmetry": 0.19, "isotope": "177Hf", "quadrupole_coupling_size_MHz": 1036, "highest_NQR_line_MHz": 221}, "Hf2": {"Vzz_1e21_V_per_m2": 7.84, "asymmetry": 0.57, "isotope": "177Hf", "quadrupole_coupling_size_MHz": 639, "highest_NQR_line_MHz": 132}, "Hf3": {"Vzz_1e21_V_per_m2": -7.63, "asymmetry": 0.26, "isotope": "177Hf", "quadrupole_coupling_size_MHz": 622, "highest_NQR_line_MHz": 132}, "Ga1": {"Vzz_1e21_V_per_m2": -7.32, "asymmetry": 0.7, "Vzz_axis": "along b", "isotope": "69Ga", "quadrupole_coupling_size_MHz": 30.3, "highest_NQR_line_MHz": 16.3}, "Ga2": {"Vzz_1e21_V_per_m2": -4.36, "asymmetry": 0.87, "Vzz_axis": "at 48° to its shortest bond (to Hf)", "isotope": "69Ga", "quadrupole_coupling_size_MHz": 18.0, "highest_NQR_line_MHz": 10.1}, "Ga3": {"Vzz_1e21_V_per_m2": -6.41, "asymmetry": 0.06, "Vzz_axis": "at 77° to its shortest bond (to Ga)", "isotope": "69Ga", "quadrupole_coupling_size_MHz": 26.5, "highest_NQR_line_MHz": 13.3}}}, "ground_state": {"method": "r²SCAN", "program": "dft", "energy_above_hull_meV_per_atom": 29, "magnetic_order": "none"}, "notes_on_the_results": {"notes": ["By Löwdin's projections, Ga1's p orbital along the axis of Vzz holds 0.89 electrons, and the two across it 0.74 each on average; Ga2's p orbital along the axis of Vzz holds 0.91 electrons, and the two across it 0.82 each on average; Ga3's p orbital along the axis of Vzz holds 0.91 electrons, and the two across it 0.78 each on average. These counts move charge from anions to cations, so they compare only between sites with like neighbours, and to about 0.03 electron. In our tests an imbalance of under 0.2 electron followed the gradient poorly.", "At Hf1, Hf2 and Hf3, a coarser mesh of k-points may change the gradient by up to a quarter, or by 0.04 × 10²¹ V/m² where it is small.", "Where the asymmetry is near 1, Vzz's sign and axis say little.", "The remaining notes are on the crystal's structure and ground state.", "The crystal lies 29 meV per atom above another structure of this formula, one built by analogy with a form of ZrGa, in space group I4_1/amd."]}, "run_times": {"this_property": ["r²SCAN single point with electric field gradients, 2 runs (24 atoms): 34 s (210 k-points) and 69 s (432 k-points) on 16 vCPUs (AMD EPYC).", "r²SCAN single point (24 atoms, 210 k-points): 55 s on 16 vCPUs (AMD EPYC).", "Together these used 42 vCPU-minutes."]}}